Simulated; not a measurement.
{"title": "Cl* + H* → HCl(g), at neighbouring atoms of two dimers in one row (Si–Cl and Ge–H) on Si₀.₅Ge₀.₅(001)-2×1, strained to the lattice of Si (−2.0%)", "sort": "recombinative desorption", "process": "epitaxy on Si₀.₅Ge₀.₅ from the vapour, or its doping, pretreatment or contamination", "equation": "Cl* + H* → HCl(g)", "surface": "Si₀.₅Ge₀.₅(001)-2×1, strained to the lattice of Si (−2.0%): rows of dimers, eight to a cell. It is clean but for the reacting site. The site is neighbouring atoms of two dimers in one row (Si and Ge), of which the first bears Cl and the second H. In the equation, * marks a group on the surface.", "series": [{"series": "recombinative desorption, as the crystal changes (reaction: Cl* + H* → HCl(g); face: (001)-2×1; cover of the other sites: none; strain: that of growth on Si; at neighbouring atoms of two dimers in one row (Si–Cl and Ge–H))", "what_changes": "the crystal", "here": "Si₀.₅Ge₀.₅"}, {"series": "recombinative desorption, as the site's atoms change (reaction: Cl* + H* → HCl(g); crystal: Si₀.₅Ge₀.₅; face: (001)-2×1; cover of the other sites: none; site: neighbouring atoms of two dimers in one row; strain: that of growth on Si)", "what_changes": "the site's atoms", "here": "at neighbouring atoms of two dimers in one row (Si–Cl and Ge–H)"}, {"series": "recombinative desorption, as the reaction changes (crystal: Si₀.₅Ge₀.₅; face: (001)-2×1; cover of the other sites: none; site: neighbouring atoms of two dimers in one row; site's atoms: Si and Ge; strain: that of growth on Si)", "what_changes": "the reaction", "here": "Cl* + H* → HCl(g), at neighbouring atoms of two dimers in one row (Si–Cl and Ge–H)"}, {"series": "recombinative desorption, as the site changes (reaction: Cl* + H* → HCl(g); crystal: Si₀.₅Ge₀.₅; face: (001)-2×1; cover of the other sites: none; site's atoms: Si and Ge; strain: that of growth on Si)", "what_changes": "the site", "here": "at neighbouring atoms of two dimers in one row (Si–Cl and Ge–H)"}, {"series": "recombinative desorption, as the cover of the other sites changes (reaction: Cl* + H* → HCl(g); crystal: Si₀.₅Ge₀.₅; face: (001)-2×1; strain: that of growth on Si; at neighbouring atoms of two dimers in one row (Si–Cl and Ge–H))", "what_changes": "the cover of the other sites", "here": "none"}], "method": {"slab": "The slab has 7 atomic layers, and was built, before its strain, at the weighted mean of the r²SCAN+rVV10 lattice constants of Si and Ge. Its atoms are in one fixed random arrangement, apart from the site's, and other arrangements would give other values. Its lowest two layers are held, as is the underside's ending of H. The top's reconstruction and cover were chosen, and weren't tested against others. For this record DFT relaxed all but the 64 held atoms of the slab's 146 (Ge₅₇Si₅₅H₃₃Cl), in a periodic cell of 15.37 by 15.37 Å at 90° (2.36 nm²) that is 25 Å high.", "dft": "Plane-wave PAW DFT in our DFT code, with a cutoff of 510 eV (around which the plane waves fade out), the single k-point (0.25, 0.25), Gaussian smearing of 0.02 eV and a dipole correction. Each gas is one molecule in a box, at the same cutoff. Structures were converged on r²SCAN+rVV10's own forces, to 0.03 eV/Å unless a doubt says otherwise, by our optimiser, in which a learned potential only chooses the next point. Each energy is then a single point with a search for lower electronic states, magnetic ones included. The values in HSE06-D3(BJ), rev-vdW-DF2 and RPBE are such single points on r²SCAN+rVV10's structures, and not those methods' own minima or saddles. RPBE has no dispersion term, so can put a state that dispersion binds, as it does a large adsorbed molecule, far too high.", "search": "Paths were searched with the potential PET-MAD (PET-MAD-S 1.6, learned from r²SCAN without spin), with D3(BJ) added. From 1 choice of reacting atoms it relaxed 95 poses with the bonds half made, tried to climb from 1 of them to saddles, and drove the bonds from 10 other starts, and found 11 paths, repeats included. One of the lowest paths was then tried in DFT. Each saddle has a negative curvature in DFT, and was followed down on both sides. A lower path, or another reaction altogether, may exist.", "zero_point_terms": "They are harmonic, from the vibrations of 9 atoms at and around the reacting bonds, with all the others held. Each is for r²SCAN+rVV10's own states, and needn't suit a method whose value is between others."}, "known_errors": ["This sort of step missed our check against measurements. Against 6 measured barriers to the desorption of H₂ from Si, Ge and diamond, and of HCl and HBr from Ge, with zero-point terms added and the lowest of our mechanisms for each, r²SCAN+rVV10 was off by 0.33 eV on average (15% of their mean size), and too high in 4. On the same structures the error was 0.34 eV (15%) in HSE06-D3(BJ), 0.43 eV (19%) in rev-vdW-DF2, 0.49 eV (21%) in RPBE. Of 8 differences over 0.3 eV between those cases, r²SCAN+rVV10 had the right sign in 8, and was off by 0.63 eV (39%) on average. Most of the references rest on desorption peaks with an assumed prefactor, and are uncertain by about 15%. The largest misses, on diamond, are each for one mechanism. ", "In 94 random steps of this kind, a second search with two to four times the tries found a path more than 0.1 eV lower, or one with no barrier, in 6, where barriers averaged 1.0 eV. Six slower ones hadn't ended, and neither search can find a mechanism that wasn't among its routes.", "On our structures, mostly of non-metals, VASP's single points repeated 133 of r²SCAN+rVV10's barriers to 0.008 eV on average (1% of their mean size), and 159 reaction energies to 0.012 eV (1%). A finer k-mesh moved such values by under 0.01 eV on average (under 1%), and by 0.17 eV at most.", "Energies are electronic ones, extrapolated to no smearing, with no zero-point, thermal or entropy terms and no spin–orbit coupling. They hold for this slab and coverage, and the slab's size wasn't varied for this case."], "doubts": ["Some of these results are doubtful; see the notes after them."], "reacting_bonds": {"site_and_mechanism": "the two groups join and leave", "bonds_to_form": ["Cl146–H145"], "bonds_to_break": ["Ge15–H145"], "bonds_free_to_break_or_stay": ["Si11–Cl146"]}, "outcome": "One saddle was found on the path. The path's largest rise is from the surface before the step to the products apart.", "values": [{"quantity": "barrier", "definition": "The energy of the saddle less that of the surface before the step.", "eV": {"r²SCAN+rVV10": 1.88, "HSE06-D3(BJ)": 1.74, "rev-vdW-DF2": 1.58, "RPBE": 1.55}, "agreement": "The slab's 3 methods with dispersion span 0.30 eV, or 16% of r²SCAN+rVV10's value.", "zero_point_term_to_add_eV": {"r²SCAN+rVV10": -0.04}}, {"quantity": "reverse barrier", "definition": "The energy of the saddle less that of the path's end.", "eV": {"r²SCAN+rVV10": 0.1, "HSE06-D3(BJ)": 0.08, "rev-vdW-DF2": 0.1, "RPBE": 0.08}, "agreement": "The slab's 3 methods with dispersion span 0.02 eV.", "zero_point_term_to_add_eV": {"r²SCAN+rVV10": 0.0}}, {"quantity": "largest rise", "definition": "Each method's own largest rise from one state to a later one, between the reactants and the products, among the states that it calculated. In r²SCAN+rVV10 it's from the surface before the step to the products apart.", "eV": {"r²SCAN+rVV10": 2.17, "HSE06-D3(BJ)": 2.1, "rev-vdW-DF2": 1.85, "RPBE": 1.55}, "agreement": "The slab's 3 methods with dispersion span 0.32 eV, or 15% of r²SCAN+rVV10's value.", "zero_point_term_to_add_eV": {"r²SCAN+rVV10": -0.07}}, {"quantity": "reaction energy", "definition": "The energy of the products apart less that of the surface before the step. It's negative where the step releases energy. The surface after is the lowest of 3 relaxed forms.", "eV": {"r²SCAN+rVV10": 2.17, "HSE06-D3(BJ)": 2.1, "rev-vdW-DF2": 1.85, "RPBE": 1.48}, "agreement": "The slab's 3 methods with dispersion agree on the sign, and span 0.32 eV, or 15% of r²SCAN+rVV10's value. RPBE, without dispersion, has the same sign as r²SCAN+rVV10.", "zero_point_term_to_add_eV": {"r²SCAN+rVV10": -0.07}}, {"quantity": "reaction energy before anything leaves", "definition": "The energy of the path's end less that of the surface before the step.", "eV": {"r²SCAN+rVV10": 1.78, "HSE06-D3(BJ)": 1.66, "rev-vdW-DF2": 1.48, "RPBE": 1.46}, "agreement": "The slab's 3 methods with dispersion agree on the sign, and span 0.30 eV, or 17% of r²SCAN+rVV10's value. RPBE, without dispersion, has the same sign as r²SCAN+rVV10.", "zero_point_term_to_add_eV": {"r²SCAN+rVV10": -0.04}}, {"quantity": "desorption energy of what leaves", "definition": "The energy of the products apart less that of the path's end. It includes the surface's relaxation afterwards, and no barrier to it was searched for.", "eV": {"r²SCAN+rVV10": 0.39, "HSE06-D3(BJ)": 0.44, "rev-vdW-DF2": 0.37, "RPBE": 0.02}, "agreement": "The slab's 3 methods with dispersion agree on the sign, and span 0.07 eV, or 18% of r²SCAN+rVV10's value.", "zero_point_term_to_add_eV": {"r²SCAN+rVV10": -0.03}}], "rate_constants": {"about": "log₁₀ of rates in s⁻¹ over one saddle at one site, by harmonic transition-state theory. Each takes its method's energies, and r²SCAN+rVV10's quantum vibrations of the atoms that the zero-point terms cover, with those under 50 cm⁻¹ raised to that. The spread is that of the methods with dispersion. It isn't the whole error, since tunnelling, other paths, anharmonic motion and the other atoms' entropy are left out. None is given where a barrier is too low for the theory, or from a molecule that the method binds by under 3kT. They haven't been checked against measurements, and aren't rates of growth or etching.", "tables": [{"of": "From the surface before the step over the saddle. The products lie above this saddle, so the whole step can be far slower.", "rates": [{"celsius": 400, "log10_per_second": {"r²SCAN+rVV10": -0.3, "HSE06-D3(BJ)": 0.7, "rev-vdW-DF2": 1.9, "RPBE": 2.2}, "spread_in_decades": 2.2}, {"celsius": 600, "log10_per_second": {"r²SCAN+rVV10": 2.9, "HSE06-D3(BJ)": 3.7, "rev-vdW-DF2": 4.6, "RPBE": 4.8}, "spread_in_decades": 1.7}, {"celsius": 800, "log10_per_second": {"r²SCAN+rVV10": 4.9, "HSE06-D3(BJ)": 5.6, "rev-vdW-DF2": 6.3, "RPBE": 6.5}, "spread_in_decades": 1.4}, {"celsius": 1000, "log10_per_second": {"r²SCAN+rVV10": 6.3, "HSE06-D3(BJ)": 6.8, "rev-vdW-DF2": 7.5, "RPBE": 7.6}, "spread_in_decades": 1.2}]}, {"of": "Backwards from the path's end over the saddle. The molecule can desorb instead, so this doesn't rank gases by how readily they react.", "rates": [{"celsius": 400, "log10_per_second": {"r²SCAN+rVV10": 11.4, "HSE06-D3(BJ)": 11.5, "rev-vdW-DF2": 11.3, "RPBE": null}, "spread_in_decades": 0.2}, {"celsius": 600, "log10_per_second": {"r²SCAN+rVV10": 11.5, "HSE06-D3(BJ)": 11.6, "rev-vdW-DF2": 11.5, "RPBE": null}, "spread_in_decades": 0.1}, {"celsius": 800, "log10_per_second": {"r²SCAN+rVV10": 11.6, "HSE06-D3(BJ)": 11.7, "rev-vdW-DF2": 11.6, "RPBE": null}, "spread_in_decades": 0.1}, {"celsius": 1000, "log10_per_second": {"r²SCAN+rVV10": 11.7, "HSE06-D3(BJ)": 11.8, "rev-vdW-DF2": 11.7, "RPBE": null}, "spread_in_decades": 0.1}]}]}, "notes": ["Some of this surface's bare mixed dimers have Si up, as a row's tilts were started alternating. ", "HSE06-D3(BJ)'s values are less sure, since the program warned of the surface before the step, the saddle, the path's end and the surface after the step (dispersion reference change)."], "states": {"about": "All of these are r²SCAN+rVV10's, unless a key names another method. An atom's number is its place in the cell, and a bonded neighbour is any atom within about 1.3 times the sum of the covalent radii, which at a saddle can be a mere contact. Energies count from the surface before the step, with any arriving gas far away. An imaginary wavenumber is from DFT's curvature along a direction that the optimiser's model gave, so its size is a lower limit. Stiff vibrations are the harmonic ones above 1300 cm⁻¹, of the atoms around the reacting bonds alone. Bader's charges are left out where their basins were doubtful, and on a slab with covalent bonds between like atoms, where their signs can mislead. Löwdin's are on another scale, and are too positive by the electrons that their orbitals miss, as their mean shows. A slab's gap and edges are those of the whole thin slab at its k-points, surface states and underside included, so they aren't the material's own. Those points omit Γ, so they can overstate even the slab's gap, and serve only to compare states. Where a molecule has no bound empty level, its LUMO is a state of its box. The dipole is the whole cell's, and is positive where its positive end is on top.", "in_order": [{"state": "the surface before the step", "is": "a minimum", "energy_eV": 0.0, "lengths_Å": {"Cl146–H145": 3.8, "Ge15–H145": 1.53, "Si11–Cl146": 2.09}, "stiff_vibrations_per_cm": [2092], "bonded_neighbours_Å": {"Si11": "Cl146 2.09, Si27 2.34, Ge23 2.38, Ge12 2.51", "Ge15": "H145 1.53, Si31 2.38, Si27 2.38, Ge16 2.47", "H145": "Ge15 1.53", "Cl146": "Si11 2.09"}, "loewdin_charges_e": {"Si11": 0.38, "Ge15": 0.06, "H145": 0.01, "Cl146": -0.25, "mean of all atoms": 0.04}, "gap_eV": {"r²SCAN+rVV10": 0.78, "HSE06-D3(BJ)": 1.16}, "band_edges_from_the_vacuum_eV": {"r²SCAN+rVV10": {"highest_filled": -5.32, "lowest_empty": -4.53}, "HSE06-D3(BJ)": {"highest_filled": -5.46, "lowest_empty": -4.31}}, "dipole_e_Å": -0.31}, {"state": "the path's start", "is": "a minimum", "energy_eV": 0.0, "lengths_Å": {"Cl146–H145": 3.79, "Ge15–H145": 1.53, "Si11–Cl146": 2.09}}, {"state": "the saddle", "is": "a saddle", "energy_eV": 1.88, "lengths_Å": {"Cl146–H145": 1.32, "Ge15–H145": 2.32, "Si11–Cl146": 4.07}, "angles_deg": {"Ge15–H145–Cl146": 155, "Si11–Cl146–H145": 72}, "imaginary_wavenumber_per_cm": 19, "stiff_vibrations_per_cm": [2382], "bonded_neighbours_Å": {"Si11": "Si27 2.32, Ge23 2.35, Ge12 2.45", "Ge15": "Si31 2.44, Si27 2.46, Ge16 2.48", "H145": "Cl146 1.32", "Cl146": "H145 1.32"}, "loewdin_charges_e": {"Si11": 0.28, "Ge15": -0.19, "H145": 0.22, "Cl146": -0.21, "mean of all atoms": 0.03}, "gap_eV": {"r²SCAN+rVV10": 0.78, "HSE06-D3(BJ)": 1.15}, "dipole_e_Å": -0.32}, {"state": "the path's end", "is": "a minimum", "energy_eV": 1.78, "lengths_Å": {"Cl146–H145": 1.32, "Ge15–H145": 2.52, "Si11–Cl146": 6.02}, "stiff_vibrations_per_cm": [2407], "bonded_neighbours_Å": {"Si11": "Si27 2.32, Ge23 2.34, Ge12 2.44", "Ge15": "Si31 2.45, Si27 2.46, Ge16 2.50", "H145": "Cl146 1.32", "Cl146": "H145 1.32"}, "loewdin_charges_e": {"Si11": 0.27, "Ge15": -0.21, "H145": 0.24, "Cl146": -0.11, "mean of all atoms": 0.03}, "gap_eV": {"r²SCAN+rVV10": 0.78, "HSE06-D3(BJ)": 1.16}, "dipole_e_Å": -0.21}, {"state": "the surface after the step", "is": "a minimum", "bonded_neighbours_Å": {"Si11": "Si27 2.32, Ge23 2.35, Ge12 2.44", "Ge15": "Si31 2.46, Si27 2.47, Ge16 2.50"}, "loewdin_charges_e": {"Si11": 0.27, "Ge15": -0.14, "mean of all atoms": 0.03}, "gap_eV": {"r²SCAN+rVV10": 0.78, "HSE06-D3(BJ)": 1.16}, "band_edges_from_the_vacuum_eV": {"r²SCAN+rVV10": {"highest_filled": -5.24, "lowest_empty": -4.46}, "HSE06-D3(BJ)": {"highest_filled": -5.38, "lowest_empty": -4.22}}, "dipole_e_Å": -0.21}, {"state": "the leaving gas", "is": "a molecule of HCl", "lengths_Å": {"Cl146–H145": 1.28}, "stiff_vibrations_per_cm": [2972], "bonded_neighbours_Å": {"H145": "Cl146 1.28", "Cl146": "H145 1.28"}, "loewdin_charges_e": {"H145": 0.28, "Cl146": -0.19, "mean of all atoms": 0.05}, "homo_lumo_gap_eV": {"r²SCAN+rVV10": 7.77, "HSE06-D3(BJ)": 8.29}}]}, "structures": {"about": "Positions in Å of the reacting groups and the atoms that hold them, with the vacuum along +z. The slab is periodic in its plane, so two bonded atoms may be printed a cell apart. The minima and saddles are r²SCAN+rVV10's.", "the path's start": "Si11 8.49 7.74 15.33; Ge12 10.95 7.72 15.80; Ge15 8.37 11.55 15.26; Ge16 10.81 11.53 14.82; Ge23 7.83 5.74 14.21; Si27 7.82 9.58 14.04; Si31 7.79 13.47 13.97; H145 8.01 11.60 16.74; Cl146 7.50 7.87 17.18", "the saddle": "Si11 8.70 7.73 14.88; Ge12 10.98 7.75 15.77; Ge15 8.28 11.55 15.63; Ge16 10.63 11.56 14.85; Ge23 7.77 5.67 14.23; Si27 7.84 9.72 14.05; Si31 7.83 13.34 14.04; H145 6.82 10.37 17.00; Cl146 5.91 9.46 17.27", "the path's end": "Si11 8.71 7.70 14.86; Ge12 10.98 7.76 15.76; Ge15 8.20 11.51 15.64; Ge16 10.58 11.56 14.89; Ge23 7.77 5.65 14.23; Si27 7.83 9.69 14.04; Si31 7.82 13.32 14.03; H145 5.91 11.53 16.70; Cl146 4.70 11.52 17.23"}, "notes_on_the_results": {"doubts": ["At the saddle none of the step's own bonds is clearly forming or breaking: each is either well beyond a bond's length or little changed by the unstable mode, in which Cl146 moves most. So it's either a very loose saddle or that of another motion on the way, such as a group's turning. Values that rest on it are this path's, and a better path may lie lower."]}, "run_times": ["relaxations with the learned potential PET-MAD and D3(BJ) (146 atoms): 61 s on 8 vCPUs (AMD EPYC).", "r²SCAN+rVV10 relaxation in our DFT code, with the learned potential PET-MAD choosing the steps, 9 runs (144 to 148 atoms): 89 to 872 s each on 16 vCPUs (AMD EPYC, Intel Xeon).", "r²SCAN+rVV10 single point in our DFT code, with a search for lower electronic states, 11 runs (144 to 146 atoms): 256 to 574 s each on 16 vCPUs (AMD EPYC).", "search for the step's paths with the learned potential PET-MAD and D3(BJ) (146 atoms): 1,028 s on 16 vCPUs (AMD EPYC).", "r²SCAN+rVV10 search for saddles and their ends in our DFT code, with the learned potential PET-MAD choosing the steps (146 atoms): 1,731 s on 16 vCPUs (AMD EPYC).", "r²SCAN+rVV10 relaxation of a molecule in our DFT code, with the learned potential PET-MAD choosing the steps (2 atoms): 28 s on 8 vCPUs (Intel Xeon).", "r²SCAN+rVV10 single point of a molecule in our DFT code, with a search for lower electronic states (2 atoms): 24 s on 8 vCPUs (AMD EPYC).", "rev-vdW-DF2 single point of a molecule in our DFT code, with a search for lower electronic states (2 atoms): 19 s on 8 vCPUs (Intel Xeon).", "RPBE single point of a molecule in our DFT code, with a search for lower electronic states (2 atoms): 15 s on 8 vCPUs (Intel Xeon).", "HSE06-D3(BJ) single point of a molecule in our DFT code, with a search for lower electronic states (2 atoms): 20 s on 8 vCPUs (Intel Xeon).", "rev-vdW-DF2 single point in our DFT code, with a search for lower electronic states (146 atoms): 198 s on 16 vCPUs (AMD EPYC).", "RPBE single point in our DFT code, with a search for lower electronic states (146 atoms): 123 s on 16 vCPUs (Intel Xeon).", "HSE06-D3(BJ) single point in our DFT code, with a search for lower electronic states (146 atoms): 27 s on one H200.", "rev-vdW-DF2 single points on 3 structures in our DFT code, with a search for lower electronic states (146 atoms): 443 s on 16 vCPUs (AMD EPYC).", "RPBE single points on 3 structures in our DFT code, with a search for lower electronic states (146 atoms): 427 s on 16 vCPUs (AMD EPYC).", "HSE06-D3(BJ) single points on 3 structures in our DFT code, with a search for lower electronic states (146 atoms): 80 s on one H200.", "r²SCAN+rVV10 force constants by finite differences in our DFT code, 4 runs (144 to 146 atoms): 1,115 to 1,591 s each on 16 vCPUs (AMD EPYC, Intel Xeon).", "r²SCAN+rVV10 force constants by finite differences in our DFT code (2 atoms): 44 s on 8 vCPUs (Intel Xeon)."]}